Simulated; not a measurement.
{"formula": "Cs4Rb2Zn2O5", "space_group": "C2/m", "property": "refractive index and optical absorption", "method": {"name": "r²SCAN by independent particles, moved to HSE06's gap, without excitons, local fields, phonons or spin–orbit coupling", "program": "dft", "known_error": "In our tests on 54 crystals with direct gaps over 1.2 eV, it missed the refractive index measured below the gap by 3% on average, while Abbe numbers were about a quarter too high, and absorption near the edge was often only half the measured."}, "notes": ["The onsets share the error of HSE06's gap. In our tests on 31 oxides and halides of Zn, Cd, Ga, In, Ge, Sn or Sb, HSE06's gap was nearly always narrower than the measured one, by 0.55 eV on average.", "The remaining notes are on the crystal's structure and ground state.", "The gap of an oxide of Zn, Cd, In or tetravalent Sn in r²SCAN is often half the real one."], "structure": {"cell": {"a": 7.207, "b": 12.314, "c": 7.107, "beta": 92.86}, "sites": [["Cs", "4g", 0, 0.2367, 0], ["Cs", "4i", 0.3389, 0, 0.6867], ["Rb", "4h", 0, 0.2228, 0.5], ["Zn", "4i", 0.1954, 0, 0.1952], ["O", "2a", 0, 0, 0], ["O", "8j", 0.2089, 0.3675, 0.7124]], "relaxed_in": "r²SCAN", "starting_structure": "a calculated one from the Open Quantum Materials Database"}, "values": {"refractive_index_at_long_wavelengths": 1.81, "electronic_permittivity": 3.28, "refractive_index_at_589_nm": 1.87, "refractive_index_at_589_nm_by_polarisation": {"at 41° from c": 1.81, "along b": 1.89, "at 44° from a": 1.9}, "birefringence_at_long_wavelengths": 0.063, "birefringence_at_589_nm": 0.086, "abbe_number": 18, "onset_of_direct_absorption_at_1_per_μm_eV": 3.2, "onset_above_band_gap_eV": 0.16, "onset_of_direct_absorption_at_10_per_μm_eV": 4.69, "direct_absorption_at_589_nm_per_μm": 0, "efficiency_of_an_ideal_solar_cell_0.5_μm_thick_by_direct_absorption_percent": 2.6}, "ground_state": {"method": "r²SCAN", "program": "dft", "energy_above_hull_meV_per_atom": 6, "magnetic_order": "none"}, "notes_on_the_results": {"notes": ["Every transition is moved up by 0.92 eV, which makes the least direct gap 3.16 eV, as in HSE06. The band gap in HSE06 is 3.03 eV, and without phonons nothing is absorbed between the two.", "The transition across r²SCAN's least direct gap, at Γ, is weak: its Kane energy 2|p|²/m is 0.99 eV, as a mean over polarisations. No transition at that point up to 3.0 eV higher has a mean Kane energy of 1 eV.", "Some polarisation reaches 1 per μm at 3.16 eV, and at 3.84 eV all of them do, a spread of 0.68 eV. The first polarisation lies at 45° from a and the last at 42° from c, 90° apart.", "Up to 10 eV, the mean ε₂, smoothed by 0.1 eV, has peaks of 0.80 at 4.0 eV, 2.8 at 5.6 eV, 2.8 at 6.7 eV and 2.2 at 8.1 eV.", "Sunlight (AM1.5G) offers 1.7 mA/cm² above the band gap of 3.03 eV, of which a film 500 nm thick on a mirror, with no reflection at its front, absorbs 1.1 by direct transitions. With only the radiative loss of a perfect absorber with that gap, a film's efficiency would be 2.6%.", "The remaining notes are on the crystal's structure and ground state.", "The crystal's relaxation began in space group Cm with 13 atoms in the primitive cell, and ended within 0.03 Å of the higher symmetry of space group C2/m."]}, "run_times": {"this_property": ["HSE06 single point with band energies (13 atoms, 36 k-points, bands at 3 k-points): 33 s on 16 vCPUs (Intel Xeon).", "r²SCAN single point with independent-particle optics (13 atoms, 60 k-points, 30-point k-mesh for the optics, 112 bands, k·p interpolation between the k-points): 1.9 min on 4 vCPUs (Intel Xeon).", "r²SCAN single point with independent-particle optics (13 atoms, 60 k-points, 1 k-point for the optics, 23 empty bands): 60 s on 4 vCPUs (Intel Xeon).", "Together these used 20 vCPU-minutes."]}}